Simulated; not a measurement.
{"formula": "Hg2CdZnS4", "space_group": "I-42m", "property": "point defect", "of": {"defect": "Li on Hg's site"}, "method": {"name": "r²SCAN supercell at one k-point, searched from several starting structures in PBEsol, corrected for its size, and set against HSE06's band edges", "program": "VASP 6.6.1, with our DFT code for the band edges and the permittivity, and pydefect 0.10.1 for the correction", "known_error": "Twenty-four acceptors' levels were 0.26 eV from measured ones on average, and mostly too deep; formation energies were 0.5 eV off for Schottky and Frenkel pairs, nearly all in halides, and a like calculation of neutral oxygen vacancies was 0.8 eV off."}, "notes": ["Charges from +1 to −1 were calculated, in a supercell of 48 atoms whose images lie 10.8 Å apart. There, at one mean-value k-point, away from Γ, VASP relaxed ten defect structures with PBEsol, and then, with r²SCAN, the best at each charge that the defect held. A relaxation stops, often at its first step in the second functional, once it is predicted to gain under 4 meV more in the first or 8 meV in the second, and that gain is counted. One that runs out of steps may have up to 50 meV left. The size correction (after Kumagai and Oba) uses a static permittivity of 12.9 to 16.5 by axis.", "This Li has no valence electron left to give once the defect's charge is −1, so at +1 the further holes are on the host's atoms. Only the nearest neighbours are listed, so longer bonds may be left out."], "caution": "The crystal's structure or ground state is in some doubt; see the notes after the results.", "structure": {"cell": {"a": 5.783, "c": 11.514}, "sites": [["Hg", "4d", 0, 0.5, 0.25], ["Cd", "2a", 0, 0, 0], ["Zn", "2b", 0, 0, 0.5], ["S", "8i", 0.2349, 0.2349, 0.3835]], "relaxed_in": "r²SCAN", "starting_structure": "a calculated one from the Alexandria database"}, "values": {"host_band_gap_eV": 1.37, "stable_charges": [1, -1], "transition_levels": [{"charges": "+1/-1", "above_valence_band_eV": 0.23, "below_conduction_band_eV": 1.14}], "formation_energy_with_fermi_level_at_valence_band_top_eV": {"+1": 0.52, "-1": 0.98}, "formation_energy_with_fermi_level_in_mid_gap_eV": 0.29, "growth_for_these_energies": {"favours_the_defect": "most", "chemical_potentials_from_elements_at_0_K_eV": {"Li": -2.27, "Hg": -0.48}, "in_equilibrium_with": ["the phases into which the crystal would decompose, in its place", "elemental S", "solid HgS from the Materials Project", "solid Li₂S from the Materials Project"]}}, "ground_state": {"method": "r²SCAN", "program": "our DFT code", "energy_above_hull_meV_per_atom": 24, "magnetic_order": "none"}, "repeats": [{"of": "the study of a defect", "report": ["With r²SCAN, our DFT code recomputed the charge states that are stable or nearly so, on VASP's structures, with its own PAW files and elemental energies. The conditions of growth, the permittivity and HSE06's shift of the band edges weren't recomputed. Our DFT code's orbitals weren't examined, so VASP's runs decide which states count, and which of them move with a band edge. VASP's values are in brackets. Counting from the valence-band top, it has (+1/−1) at 0.23 eV (0.23 eV). The defect's formation energy in mid-gap is 0.35 eV (0.30 eV)."], "run_times": {"this_calculation": ["Our DFT code, r²SCAN single point, 3 runs (48 atoms, 1 k-point): from 18 s (charged cell) to 20 s on 4 vCPUs (AMD EPYC), summing to 57 s.", "pydefect, finite-size charge corrections, 2 runs: 2 s each on 4 vCPUs (AMD EPYC).", "Our DFT code, r²SCAN single point with band energies (8 atoms, 5×5×5 k-mesh, bands at 26 k-points): 11 s on 4 vCPUs (AMD EPYC).", "Together these used 4.8 vCPU-minutes."]}}], "notes_on_the_results": {"notes": ["Aligned by the mean electrostatic potential, HSE06's valence-band top lies 0.37 eV below r²SCAN's, and its conduction-band bottom 0.24 eV above r²SCAN's, whose gap is 0.76 eV with the supercell's settings. These values leave out spin–orbit coupling, which hardly changes the ground state's gap. Unless it is said below, a deep level stays put while those edges move, so its depth changes by that edge's shift.", "The level (+1/−1) takes more than one electron at once (negative U), and there the charge 0 lies 0.19 eV higher by a hydrogen-like estimate.", "At a charge of −1, it has 4 S at 2.46 Å, where Hg had 4 S at 2.56 Å. At a charge of +1, it has 4 S at 2.33 to 2.43 Å, where Hg had 4 S at 2.56 Å, and lies 0.4 Å off the site, and 2 S atoms have moved 1.0 Å off their sites, and two S have formed a bond of 2.13 Å.", "These energies put the crystal 24 meV per atom above its competing phases of other formulas, which is within the functional's error, so it is taken as level with them, which narrows the chemical potentials' range or fixes them.", "With the Fermi level less than 0.39 eV below the conduction-band bottom its energy is below zero, so it would form until it had pushed the Fermi level back.", "The remaining notes are on the crystal's structure and ground state.", "Without spin–orbit coupling, a narrow gap in r²SCAN of a compound of Sb, Te, Hg or Tl can be too wide as well as too narrow."]}, "run_times": {"this_property": ["Our DFT code, HSE06 single point (8 atoms, 75 k-points): 32 s on 16 vCPUs (AMD EPYC).", "Our DFT code, r²SCAN single point with band energies (8 atoms, 5×5×5 k-mesh, bands at 4 k-points): 8 s on 4 vCPUs (AMD EPYC).", "Our DFT code, r²SCAN DFPT Γ-point phonons, permittivity and Born charges with their ground state (8 atoms, 200 k-points, further k-points of its own for the field's response): 52 s on 16 vCPUs (AMD EPYC).", "pydefect, finite-size charge corrections, 12 runs: 2 to 3 s each on 4 vCPUs (AMD EPYC), summing to 33 s.", "Its runs, timed or not, include those on the perfect crystal, and any on an element, but not those behind its hull of competing phases."]}}